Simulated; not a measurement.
{"formula": "Ba2Zn3As2O2", "space_group": "I4/mmm", "property": "quasiparticle band gap", "method": {"name": "G₀W₀ from r²SCAN, without phonons or spin–orbit coupling, but for the values that name the coupling", "program": "dft", "known_error": "In our tests on 25 oxides such as SnO₂, CaO and LaAlO₃, G₀W₀ from r²SCAN missed 12 measured band gaps by 0.4 eV on average, either way, and lay 0.3 above 13 edges of absorption."}, "notes": ["For the gap with spin–orbit coupling, each band edge is moved as the coupling moves it in r²SCAN.", "The DFT code gives the quasiparticle levels, and our own scripts extrapolate them in plane waves and k-points and interpolate them onto a denser mesh of k-points.", "Coordinates of k are in the reciprocal axes of the conventional cell."], "caution": "Some of these results are doubtful; see the notes after them.", "structure": {"cell": {"a": 4.168, "c": 19.912}, "sites": [["Ba", "4e", 0, 0, 0.4113], ["Zn", "2a", 0, 0, 0], ["Zn", "4d", 0, 0.5, 0.25], ["As", "4e", 0, 0, 0.1752], ["O", "4c", 0, 0.5, 0]], "relaxed_in": "r²SCAN", "starting_structure": "a calculated one from the Materials Project"}, "values": {"band_gap_eV": 1.26, "gap_type": "indirect, but nearly direct", "valence_top_at": "Γ", "conduction_bottom_at": "zone-boundary point k = (0, 0, 1)", "least_direct_gap_eV": 1.28, "least_direct_gap_at": "Γ", "numerical_error_eV": 0.08, "quasiparticle_weight_at_valence_top": 0.77, "quasiparticle_weight_at_conduction_bottom": 0.78, "gap_between_the_same_states_in_r²SCAN_eV": 0.65, "gap_between_the_same_states_with_bare_exchange_eV": 5.9, "band_gap_with_spin_orbit_eV": 1.16, "least_direct_gap_with_spin_orbit_eV": 1.18}, "ground_state": {"method": "r²SCAN", "program": "dft", "energy_above_hull_meV_per_atom": 6, "band_gap_eV": 0.65, "magnetic_order": "none"}, "notes_on_the_results": {"notes": ["Other k-points, in another valley or along a flat band, lie so near an edge in energy that whether the gap is direct is too close to tell. Taken at face value, the conduction band is 0.02 eV higher at Γ than at the zone-boundary point k = (0, 0, 1).", "On 147 k-points, with the screening and the empty bands cut off at 100 eV, G₀W₀'s gap is an unconverged 1.13 eV. Extrapolating the mesh, from 64 and 147 points, changes that by +0.03 eV. Extrapolating the basis, by runs with harder PAW files and cutoffs of up to 260 eV on a coarser mesh, and by a remainder that is fitted to higher cutoffs in small cells, changes it by +0.10 eV. The numerical error is about ±0.08 eV, mostly from the basis."]}, "run_times": {"this_property": ["G₀W₀@r²SCAN quasiparticle energies with their ground state, 3 runs (9 atoms): from 13 s (64 k-points, 442 bands, 100 eV screening cutoff) to 34 s (2×2×2 k-mesh, 1,707 bands, 260 eV screening cutoff) on 16 vCPUs (AMD EPYC), summing to 69 s.", "G₀W₀@r²SCAN quasiparticle energies with their ground state, 3 runs (9 atoms, 2×2×2 k-mesh): from 10 s (442 bands, 100 eV screening cutoff) to 29 s (893 bands, 165 eV screening cutoff) on 4 vCPUs (AMD EPYC), summing to 55 s.", "r²SCAN single point with band energies (9 atoms, 128 k-points, bands at 27 k-points): 10 s on 4 vCPUs (AMD EPYC).", "r²SCAN+SOC single point with band energies (9 atoms, 100 k-points, with a search for the band edges over many further k-points): 10 s on 16 vCPUs (AMD EPYC).", "Together these used 25 vCPU-minutes."]}}